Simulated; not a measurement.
{"formula": "MgTa2O6", "space_group": "P4_2/mnm", "property": "Bader charges", "method": {"name": "r²SCAN, with Bader's analysis of the density", "program": "our DFT code", "known_error": "In our tests on over 100 crystals, our DFT code's and VASP's mean charges of an element differed by 0.01 e in the median, and by about 0.3 e at most, in perchlorates, where our DFT code's match a calculation with all the electrons."}, "notes": ["A Bader charge is not an oxidation state: in a salt it's usually smaller, and in an alloy it also counts how the atoms share the space.", "Our own script averages the atoms' charges, and gives any maximum of the density on a bond between two like atoms of a non-metal or metalloid to those atoms.", "The values leave out spin–orbit coupling.", "The remaining notes are on the crystal's structure and ground state.", "A real form can lie above another if it is made at high pressure or temperature. DFT can also misrank two forms, as r²SCAN puts rutile above anatase, and hcp Co above bcc.", "In a wide-gap oxide of Ti, V, Nb, Ta, Mo or W, the gap in r²SCAN is typically 0 to 15% below the measured edge of absorption, by our tests."], "structure": {"cell": {"a": 4.724, "c": 9.191}, "sites": [["Mg", "2a", 0, 0, 0], ["Ta", "4e", 0, 0, 0.3322], ["O", "4f", 0.3106, 0.3106, 0], ["O", "8j", 0.2977, 0.2977, 0.3244]], "relaxed_in": "r²SCAN", "starting_structure": "a measured one from the Crystallography Open Database"}, "values": {"mean_charges_e": {"Mg": 1.77, "Ta": 3.07, "O": -1.32}, "mean_basin_volumes_Å3": {"Mg": 4.7, "Ta": 8.9, "O": 13.3}}, "ground_state": {"method": "r²SCAN", "program": "our DFT code", "energy_above_hull_meV_per_atom": 6, "magnetic_order": "none"}, "notes_on_the_results": {"notes": ["The remaining notes are on the crystal's structure and ground state.", "The crystal lies 6 meV per atom above another structure of this formula, one built by analogy with a form of CdTa₂O₆, in space group Pbcn."]}, "run_times": {"this_property": ["Our DFT code, r²SCAN single point with Bader charges (18 atoms, 192 k-points): 14 s on 4 vCPUs (AMD EPYC)."]}}